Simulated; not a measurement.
{"formula": "Ni2As2O7", "space_group": "C2/m", "property": "vacancy", "of": {"defect": "As vacancy", "charge": 0}, "method": {"name": "r²SCAN+U (U = 2.4 eV on Ni) supercell, relaxed in a fixed cell", "program": "dft", "known_error": ""}, "notes": ["Only the neutral defect was calculated, though in a crystal with a gap a charged one may cost less.", "The remaining notes are on the crystal's structure and ground state.", "A real form can lie above another if it is made at high pressure or temperature. DFT can also misrank two forms, as r²SCAN puts rutile above anatase, and hcp Co above bcc.", "In our tests on oxides of divalent Mn or Ni, the gap in r²SCAN with a U was mostly too narrow, by up to 1.8 eV.", "r²SCAN+U can choose the wrong magnetic order, or give one to a crystal that really has none."], "structure": {"cell": {"a": 6.466, "b": 8.506, "c": 4.752, "beta": 101.93}, "sites": [["Ni", "4g", 0, 0.3123, 0], ["As", "4i", 0.2381, 0, 0.4014], ["O", "2c", 0, 0, 0.5], ["O", "4i", 0.402, 0, 0.7286], ["O", "8j", 0.2385, 0.1668, 0.2131]], "relaxed_in": "r²SCAN+U (U = 2.4 eV on Ni)", "starting_structure": "a calculated one from the Materials Project"}, "values": {"formation_energy_with_its_atom_put_in_its_element_eV": null, "element_as": null, "change_of_net_moment_muB": null}, "ground_state": {"method": "r²SCAN+U", "program": "dft", "energy_above_hull_meV_per_atom": 34, "magnetic_order": "antiferromagnetic"}, "notes_on_the_results": {"notes": ["Its energy isn't settled. The crystal itself has a lower form, into which the defect lets it relax. With the atom put back, the supercell of 88 atoms relaxes to 3 meV per atom under the crystal, or 0.27 eV in all. There O has moved furthest, by 0.39 Å, and to within 0.1 Å the space group is C2/m. In a supercell of 88 atoms that repeats every 10.3 Å, the calculation gave 7.90 eV for the vacancy, against black As (space group Cmce, not its usual form). The vacancy is set against the supercell relaxed without it, which lies 0.27 eV under the undistorted crystal. The cell's net moment changed by 1.00 μB. A lone vacancy's energy in this crystal may be very different, so nothing here counts as a value. A learned potential (PET-OMat) finds the crystal itself ready to distort, as DFT does, so DFT started from the undistorted crystal. There was no general search for other minima, and one may be lower. Five further starting structures for DFT had a new bond or two between the vacancy's anions, or one anion moved into the empty site. One of the second kind gave the lowest form. Its lead over the other forms may include the crystal's own gain.", "The remaining notes are on the crystal's structure and ground state.", "Another structure of this formula, a measured one (COD 2104873) in space group P1, lies 9 meV per atom below the crystal."]}, "run_times": {"this_property": ["The learned potential PET-OMat, relaxations of a supercell with a vacancy (87 atoms, 1 defect position): 3.9 min on 16 vCPUs (AMD EPYC).", "r²SCAN+U relaxation in a fixed cell, 20 runs (9 k-points, spin-polarised): from 2.3 min (87 atoms, 9 steps) to 17 min (87 atoms, 17 steps) on 16 vCPUs, summing to 2.9 h.", "r²SCAN+U single point (22 atoms, 36 k-points, spin-polarised): 24 s on 4 vCPUs (Intel Xeon).", "r²SCAN+U single point, 3 runs (spin-polarised): from 22 s (22 atoms, 108 k-points) to 5.6 min (88 atoms, 3×3×3 k-mesh) on 16 vCPUs (Intel Xeon), summing to 11 min.", "Together these used 51 vCPU-hours.", "Its runs, timed or not, include those on the perfect crystal, but not any shared ones behind its element's energy."]}}